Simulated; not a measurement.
{"formula": "ZnFeO(PO4)", "space_group": "Cc", "property": "relaxed structure and formation energy", "method": {"name": "r²SCAN+U (U = 2.5 eV on Fe)", "program": "dft", "known_error": "On oxides and halides with a U in our tests, it missed measured formation enthalpies by 0.03 eV per atom and volumes by 1% on average. Its competing phases and elements may have used any of our builds. Put on one zero, their energies agreed within 0.13 meV per atom in nine of ten, but about one magnetic run in fifty ended in another state."}, "notes": ["The hull is built from a list of measured and predicted phases of these elements, in the same method. Most of those were relaxed by a learned potential and then loosely by DFT, which in a few left the potential's cell as it was.", "The energies of the metals with a U, and of O₂, F₂ and Cl₂, each have a shift that is fitted to measured formation enthalpies.", "A label such as O1 counts that element's sites, in the structure's order.", "The formation energy is relative to hcp Zn, Fe's fitted energy, black P (measured enthalpies usually start from red P or else from white P, which lies higher) and O₂'s fitted energy.", "Its gap is called direct or indirect in the zone of the magnetic cell, which is twice as large as the crystal's primitive cell and folds its bands.", "In our tests on oxides, the gap in r²SCAN with a U missed measured ones by 0.5 eV on average, and was about as often too wide as too narrow.", "r²SCAN+U can choose the wrong magnetic order, or give one to a crystal that really has none."], "values": {"formation_energy_eV_per_atom": -2.071, "energy_above_hull_meV_per_atom": 38, "band_gap_eV": 2.51, "gap_is_direct": false, "least_direct_gap_eV": 2.53, "density_g_per_cm3": 4.17, "volume_Å3_per_atom": 11.57, "magnetic_order": "antiferromagnetic", "kind_of_order_is_decided_in_this_method": true, "net_moment_μB_per_formula_unit": 0.0, "dimensions_of_bonding": 3, "is_polar": true, "nearest_neighbours_Å": {"P–O": 1.53, "Zn–O": 1.85, "Fe–O": 1.88}, "neighbours": {"Zn": "5 O (4 at 1.85 to 2.18 and 1 at 2.49 Å)", "Fe": "6 O at 1.88 to 2.14 Å [FeO₆ octahedron, uneven bonds, angles 82 to 97°]", "P": "4 O (1 at 1.53, 1 at 1.54 and 2 at 1.56 Å)", "O1": "1 Zn at 1.85 Å and 2 Fe at 1.88 and 1.89 Å", "O2": "1 P at 1.53 Å, 1 Fe at 2.04 Å (P–O–Fe 139°) and 1 Zn at 2.49 Å", "O3, O4 and O5": "1 P at 1.54 to 1.56 Å, 1 Zn at 2.01 to 2.18 Å and 1 Fe at 2.08 to 2.14 Å"}, "shortest_distances_of_other_pairs_Å": {"Zn–P": 2.64, "Zn–Fe": 3.02, "Fe–Fe": 3.54, "Zn–Zn": 3.87}, "lowest_mixture_of_other_formulas": [{"formula": "Zn3(PO4)2", "space_group": "C2/c", "share_of_atoms": 0.542, "formation_energy_eV_per_atom": -2.224, "structure_is_from": "the Materials Project"}, {"formula": "FePO4", "space_group": "P-1", "share_of_atoms": 0.25, "formation_energy_eV_per_atom": -2.197, "structure_is_from": "the Materials Project"}, {"formula": "Fe2O3", "space_group": "R-3c", "share_of_atoms": 0.208, "formation_energy_eV_per_atom": -1.703, "structure_is_from": "the Materials Project"}], "energy_above_that_mixture_meV_per_atom": 38}, "structure": {"cell": {"a": 7.364, "b": 8.032, "c": 7.07, "beta": 117.69}, "sites": [["Zn", "4a", 0, 0.188, 0], ["Fe", "4a", 0.002, 0.495, 0.2713], ["P", "4a", 0.0026, 0.1402, 0.5211], ["O", "4a", 0.0026, 0.4178, 0.02], ["O", "4a", 0.0229, 0.2494, 0.355], ["O", "4a", 0.1828, 0.0135, 0.6232], ["O", "4a", 0.3208, 0.4847, 0.9152], ["O", "4a", 0.4831, 0.2532, 0.1913]], "relaxed_in": "r²SCAN+U (U = 2.5 eV on Fe)", "before_relaxation": {"source": "a calculated one from the Materials Project", "space_group": "P1", "cell": {"a": 5.469, "b": 5.487, "c": 7.209, "alpha": 107.9, "beta": 107.88, "gamma": 95.32}, "sites": [["Zn", "1a", 0, 0, 0], ["Zn", "1a", 0.3835, 0.6496, 0.5107], ["Fe", "1a", 0.6814, 0.318, 0.2318], ["Fe", "1a", 0.6848, 0.3142, 0.7314], ["P", "1a", 0.028, 0.9561, 0.4787], ["P", "1a", 0.3319, 0.6699, 0.9806], ["O", "1a", 0.0263, 0.6141, 0.866], ["O", "1a", 0.3327, 0.0246, 0.6027], ["O", "1a", 0.3838, 0.9741, 0.0968], ["O", "1a", 0.4071, 0.5246, 0.1345], ["O", "1a", 0.4767, 0.6051, 0.8229], ["O", "1a", 0.5942, 0.4013, 0.4811], ["O", "1a", 0.7703, 0.2299, 0.9816], ["O", "1a", 0.8731, 0.024, 0.6273], ["O", "1a", 0.956, 0.0907, 0.3153], ["O", "1a", 0.9886, 0.6517, 0.3722]]}}, "notes_on_the_results": {"notes": ["DFT reaches this structure both by itself and after a learned potential has taken the relaxation's first steps. No distortion of lower symmetry was looked for, except any that an order of spins or orbitals brings, so the crystal may be unstable against one.", "The crystal's relaxation began in space group P1 with 16 atoms in the primitive cell, and ended within 0.03 Å of the higher symmetry of space group Cc.", "Through its 5 O, Zn shares edges with 2 Fe and 1 P, and corners with 2 Fe and 2 P. Through its 6 O, Fe shares edges with 2 Zn, and corners with 2 Zn, 2 Fe (Fe–O–Fe 139°) and 4 P. Through its 4 O, P shares an edge with 1 Zn, and corners with 2 Zn and 4 Fe.", "The FePO₄ in the mixture lies 17 meV per atom below a measured form, which is in space group P3_121 (COD 1518115).", "Another structure of this formula, one from the Materials Project in space group P1, lies 1 meV per atom above the crystal, which counts as a tie, and has nearly the same volume.", "Occupations of the d shells' natural orbitals, out of 1 for each spin, with U = 2.5 eV on Fe: Fe, majority 1.00, 0.99 × 3, 0.98 and minority 0.28, 0.17, 0.15, 0.09, 0.05."]}, "run_times": {"relaxation_and_ground_state": ["The learned potential PET-OMat, first guess at the structure, which DFT may not use (16 atoms): 13 s on 4 vCPUs (Intel Xeon).", "r²SCAN+U single point, 3 runs (16 atoms, spin-polarised): from 33 s to 52 s (both of those: 54 k-points) on 4 vCPUs, summing to 2.0 min.", "r²SCAN+U relaxation, 4 runs (spin-polarised): from 31 s (16 atoms, 45 k-points, 5 steps) to 2.5 min (16 atoms, 54 k-points, 9 steps) on 16 vCPUs, summing to 4.8 min.", "r²SCAN+U relaxation (32 atoms, 36 k-points, spin-polarised, 9 steps): 8 s on one H100 GPU.", "r²SCAN+U single point (16 atoms, 54 k-points, light settings): 15 s on 4 vCPUs (AMD EPYC).", "r²SCAN+U single point, 15 runs (spin-polarised, light settings): from 9 s (16 atoms, 54 k-points) to 36 s (64 atoms, 24 k-points) on 16 vCPUs (AMD EPYC), summing to 3.4 min.", "r²SCAN+U single point with band energies, 2 runs (32 atoms, 120 k-points, spin-polarised): 2.3 min (bands at 137 k-points) and 4.2 min (bands at 41 k-points) on 16 vCPUs.", "Together these used 4.1 vCPU-hours and 8 s of an H100."]}}